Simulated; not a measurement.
{"formula": "PrPt2", "space_group": "Fd-3m", "property": "Seebeck coefficient against doping and temperature", "of": {"carriers": "holes"}, "method": {"name": "Boltzmann equation at a constant relaxation time, on HSE06's bands without spin–orbit coupling", "program": "Our DFT code and BoltzTraP2 26.3.1", "known_error": "In our tests on five undoped semimetals at 300 K, it had the wrong sign in two, and missed the measured coefficients by 8 to 79 μV/K, while it gave another, Fe₂VAl, a false gap of about 1 eV. In later tests with our DFT code on ScAs and WSi₂, whose bands overlap by over 1 eV, it had the right signs, and missed their small coefficients by up to 7 μV/K. Our only test on a doped crystal whose bands overlap by over 0.1 eV in r²SCAN was Cu₃SbSe₄, which is really a semiconductor, and there it missed measured coefficients by up to 370 μV/K. Those tests were with spin–orbit coupling. Our tests had bands that were fitted to HSE06's levels at fewer k-points."}, "notes": ["Each mass is that of one parabolic band with as many holes and the same conductivity or Seebeck coefficient. Those are of the holes alone, and count the undoped crystal's own among them.", "While one sign of carrier conducts, the coefficient depends on how the relaxation time changes with energy, and not on its length. The second set of values has scattering in proportion to the density of states, which in doped crystals missed measurements by more, nearly always falling short, and sometimes had the wrong sign. Among undoped semimetals it had the measured sign in CoSi, NbP, NbAs, TaAs and ScAs, but on r²SCAN's bands not in Fe₂VAl.", "Doping only moves the Fermi level in the static crystal's bands, which is crude at 10²¹ per cm³. Phonon drag and polarons are left out, and whether the crystal can be so doped or so heated isn't calculated.", "The remaining notes are on the crystal's structure and ground state.", "Pr is calculated as trivalent, with its 4f electrons held in the core, so their moment and levels are left out. Its PAW file is pslibrary's, regenerated with an added f projector that was set by agreement with VASP.", "The ground state's values with spin–orbit coupling are our DFT code's without it, plus the changes that VASP finds in r²SCAN, since our DFT code can't add it with our PAW files that hold 4f electrons in the core."], "caution": "Some of these results are doubtful; see the notes after them.", "structure": {"origin_choice": 2, "cell": {"a": 7.79}, "sites": [["Pr", "8a", 0.125, 0.125, 0.125], ["Pt", "16d", 0.5, 0.5, 0.5]], "relaxed_in": "r²SCAN", "starting_structure": "a measured one from the Crystallography Open Database"}, "values": {"net_doping_per_cm3": [1e+18, 1e+19, 1e+20, 1e+21], "seebeck_coefficient_microvolt_per_K": {"300 K": [6, 6, 7, 13], "600 K": [16, 16, 16, 22], "900 K": [24, 24, 24, 29]}, "seebeck_coefficient_with_scattering_by_density_of_states_microvolt_per_K": {"300 K": [7, 7, 6, -4], "600 K": [10, 9, 8, -3], "900 K": [12, 12, 10, -1]}, "conductivity_over_relaxation_time_1e18_per_ohm_m_s": {"300 K": [250, 250, 260, 290], "600 K": [260, 260, 260, 290], "900 K": [270, 270, 270, 290]}, "undoped_seebeck_coefficient_microvolt_per_K": {"300 K": 6, "600 K": 16, "900 K": 24}, "undoped_seebeck_coefficient_with_scattering_by_density_of_states_microvolt_per_K": {"300 K": 7, "600 K": 10, "900 K": 12}, "undoped_conductivity_over_relaxation_time_1e18_per_ohm_m_s": {"300 K": 250, "600 K": 260, "900 K": 270}, "undoped_carriers_of_each_sign_per_cm3": {"300 K": 1.4e+21, "600 K": 1.4e+21, "900 K": 1.6e+21}, "fermi_level_below_the_valence_band_top_eV": {"300 K": [0.49, 0.49, 0.5, 0.58], "600 K": [0.49, 0.49, 0.49, 0.57], "900 K": [0.48, 0.48, 0.49, 0.56]}, "conductivity_mass_in_electron_masses": {"300 K": [0.25, 0.25, 0.26, 0.28], "600 K": [0.26, 0.26, 0.26, 0.28], "900 K": [0.27, 0.27, 0.28, 0.3]}, "seebeck_mass_in_electron_masses": {"300 K": [0.99, 0.99, 1.0, 1.3], "600 K": [1.0, 1.0, 1.1, 1.2], "900 K": [1.1, 1.1, 1.1, 1.2]}, "highest_power_factor_over_relaxation_time_1e10_W_per_m_K2_s": {"300 K": 5.0, "600 K": 14, "900 K": 24}, "doping_at_that_power_factor_per_cm3": {"300 K": 1e+21, "600 K": 1e+21, "900 K": 1e+21}, "seebeck_coefficient_at_that_power_factor_microvolt_per_K": {"300 K": 13, "600 K": 22, "900 K": 29}, "overlap_of_these_bands_eV": 0.95}, "ground_state": {"method": "r²SCAN", "program": "our DFT code", "energy_above_hull_meV_per_atom": 0, "magnetic_order_without_4f_moments": "none"}, "notes_on_the_results": {"notes": ["HSE06's levels were calculated at every k-point. A rough fit to them, from r²SCAN's bands, served only to choose the first of those k-points.", "The bands have an overlap of 0.95 eV, against an overlap of 0.81 eV in r²SCAN. A narrow gap or an overlap can change much with the method, and these results with it. The 4f electrons of Pr are held in the core. That leaves out their moments, which would scatter the carriers, and their levels, which may lie in the gap and trap them.", "Within 0.3 eV of their top, the valence bands have maxima at a point near k = (0.55, 0.49, 0.45) (4 valleys). Here k is in the reciprocal axes of the conventional cell. Valleys with a barrier of under 15 meV between them count as one. Where two bands cross, the interpolation can make the crossing look like a valley.", "These bands leave out spin–orbit coupling, which our DFT code can't give with the PAW files that we made to hold 4f in the core. It would change the coefficient wherever it splits or moves a band's edge. In VASP's r²SCAN, the bands have an overlap of 0.72 eV with it, and an overlap of 0.81 eV without.", "The sums count the calculated bands' states within 1.2 eV of the band edges, with BoltzTraP2's limit on the Fermi function's argument (fd._FD_XMAX) set to 60. For the second set, our script finds the mean squared velocity at each energy in bins of 0.005 meV, on up to eight randomly shifted k-meshes.", "BoltzTraP2 interpolated the bands from 601 k-points that symmetry leaves distinct, and misses further points in and around the overlap by about 3 meV. As a check, the sums were repeated with those further points in the interpolation, and on a coarser mesh of the interpolated bands, each time with other random shifts. That changes the given tables of Seebeck coefficients and conductivities by 1% or less, with a coefficient's size taken as at least 86 μV/K and at most 500.", "If the real crystal has a gap, even HSE06 may leave it too narrow or closed, since the structure was relaxed without one, which can move the bonds that set it.", "The undoped crystal's own electrons and holes change the coefficient by 10 μV/K or more up to 10²¹ per cm³ at 300 K, up to 10²¹ at 600 K and up to 10²¹ at 900 K, and the second set's often at heavier doping and lower temperature too. Those values hang on the overlap, and on giving electrons and holes the same relaxation time.", "The undoped values hang on the overlap, and the coefficient above all on the assumption that electrons and holes have the same relaxation time.", "The highest power factor is sought among the dopings of 10¹⁷ to 10²¹ per cm³ that give the coefficient the carriers' own sign, and leave the Fermi level within 0.5 eV of the overlap. At 300, 600 and 900 K it is still rising at one of those limits. At 300, 600 and 900 K its coefficient is under 100 μV/K in size, so the carriers' own conduction of heat would leave a poor thermoelectric."]}, "run_times": {"this_property": ["Our DFT code, r²SCAN single point with band energies, 7 runs (6 atoms, 432 k-points): from 6 s (bands at 20 k-points) to 20 s (bands at 249 k-points) on 4 vCPUs (Intel Xeon), summing to 78 s.", "Gaussian-process model of a hybrid's correction to the bands, 5 runs: 2 to 3 s each on 4 vCPUs (AMD EPYC), summing to 11 s.", "Our DFT code, HSE06 single point with band energies, 8 runs (6 atoms, 4×4×4 k-mesh, light settings): from 90 s (bands at 20 k-points) to 34 min (bands at 316 k-points) on 16 vCPUs, summing to 94 min.", "BoltzTraP2, band interpolation and Boltzmann transport, 3 runs (6 atoms, 10 bands): from 43 s to 91 s (both of those: 601 irreducible k-points) on 4 vCPUs (AMD EPYC), summing to 3.0 min.", "BoltzTraP2, band interpolation and search for valleys (6 atoms, 10 bands, 601 irreducible k-points): 25 s on 4 vCPUs (AMD EPYC).", "Together these used 25 vCPU-hours."]}}